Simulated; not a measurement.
{"formula": "Rb2PbPu3O12", "space_group": "R-3m", "property": "band gap", "method": {"name": "HSE06, without phonons or spin–orbit coupling", "program": "dft", "known_error": "We have no test on such magnets, and in our tests on four magnetic dioxides of actinides HSE06 missed the measured gap by 0.3 eV on average."}, "notes": ["Whether the gap is direct is judged in the zone of the magnetic cell, which is twice as large as the crystal's primitive cell and folds its bands.", "HSE06 with spin–orbit coupling isn't set up here for magnets.", "Spin–orbit coupling, which is left out, splits a partly filled f shell, and may change this gap markedly.", "The remaining notes are on the crystal's structure and ground state.", "A partly filled 5f shell has several states in r²SCAN, and a calculation can end in one that is up to 0.1 eV per atom above the lowest, with another gap and another ranking of the magnetic orders.", "r²SCAN puts the filled 5f levels of plutonium too high and the empty ones too low, so the real gap may be much wider than r²SCAN's, as it was by 1.5 to 2 eV in our tests of three dioxides.", "The ground state's band edges weren't searched for again with spin–orbit coupling, so its gap with that may be too wide. The ground state's two gaps alone don't show whether spin–orbit coupling has inverted the bands.", "r²SCAN can choose the wrong magnetic order, or give one to a crystal that really has none."], "caution": "The crystal's structure or ground state is in some doubt; see the notes after the results.", "values": {"band_gap_eV": 2.77, "gap_type": "indirect, but nearly direct", "least_direct_gap_eV": 2.79, "band_gap_with_spin_orbit_eV": null}, "structure": {"cell": {"a": 8.023, "c": 16.638}, "sites": [["Rb", "6c", 0, 0, 0.395], ["Pb", "3a", 0, 0, 0], ["Pu", "9d", 0.5, 0, 0.5], ["O", "18h", 0.1257, 0.8743, 0.143], ["O", "18h", 0.1443, 0.8557, 0.7257]], "relaxed_in": "r²SCAN", "starting_structure": "a calculated one from the Alexandria database"}, "ground_state": {"method": "r²SCAN", "program": "dft", "energy_above_hull_meV_per_atom": 62, "band_gap_eV": 1.09, "band_gap_with_spin_orbit_eV": 0.76, "magnetic_order": "antiferromagnetic", "kind_of_order_is_decided_in_this_method": false}, "notes_on_the_results": {"notes": ["The remaining notes are on the crystal's structure and ground state.", "The ground state's moments on plutonium are the spins alone, without the orbital moments that spin–orbit coupling brings. The real moments on plutonium, and their order, may be quite different, or they may vanish.", "In its magnetic order, a distortion strains the crystal by up to 1.9% and shifts atoms by up to 0.08 Å, which is averaged out in the structure that is given."]}, "run_times": {"this_property": ["HSE06 single point with band energies, 2 runs (36 atoms, 12 k-points, bands at 7 k-points, spin-polarised): 7.4 to 16 min each on 32 vCPUs.", "PBEsol+U single point, 2 runs (36 atoms, 4 k-points, spin-polarised): 57 to 79 s each on 4 vCPUs (Intel Xeon).", "PBEsol+U search for the lowest filling of the orbitals (36 atoms, 4 k-points, spin-polarised, light settings): 5.1 min on 4 vCPUs (Intel Xeon).", "Together these used 13 vCPU-hours."]}}